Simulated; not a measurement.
{"material": "amorphous Mg₀.₇Al₀.₃O₁.₁₅ on Ge", "family": "amorphous insulators on silicon, germanium and other cubic channels", "design": {"channel": "Ge", "host": "Mg", "guest": "Al", "share": 0.3, "nitrogen": 0}, "what": "one cell of amorphous Mg₀.₇Al₀.₃O₁.₁₅", "formula": "Al18Mg42O69", "method": "Quenched from the melt with the learned potential PET-MAD, which also gave the vibrations, and relaxed with its cell in r²SCAN (our DFT code). The gap with vibrations is from one snapshot, so its difference from the gap at rest is noisy. A gap is at Γ. It passes over one filled level for every 20 anions, and up to as many empty ones that are spread over fewer than ten atoms. The optical permittivity is from r²SCAN in VASP.", "check_against_measurements": {"summary": "This method failed its check, against internal photoemission from one group on 12 channels and photoemission from seven groups on silicon. Between channels, a change in the insulator's conduction edge over the channel's valence edge was 0.68 eV off (root mean square), where 0.5 was allowed and predicting no change gives 0.70. A change of insulator was 0.69 eV off for electrons, against 0.64, and 0.87 for holes, against 0.92. Without silica, both were about twice as far off as predicting no change. Against internal photoemission, the conduction edges of insulators other than silica lay 0.5 eV too low on silicon, on average, and 0.5 eV too high on germanium. Barriers for holes were 0.7 eV too high on average, and Al₂O₃'s and HfO₂'s on silicon 0.9 to 2.3 eV too high. Nine of the alloy channels weren't compared, SiGe among them. The channel's gap, which the barrier for electrons subtracts, is unchecked, as are the density, the permittivity and the bonds.", "properties": {}}, "caveats": ["By our own rule, a cell is partly crystallised if its cations' strongest Bragg peak is over half a perfect crystal's. Glassy ones have 0.15 to 0.4 of it, and some lie between.", "The hybrid's gaps of these glasses can miss those of real films by about 2 eV either way. Silica's is 9.9 eV against a measured 8.9 (Afanas'ev and Stesmans, 2000)."], "quench_ps": 14.4, "partly_crystallised": false, "density_g_cm3": 2.821, "optical_permittivity_zz": 2.731, "gap_ev": {"r2scan": 3.712, "hse06": 4.715, "dielectric_dependent_pbe0": 6.568, "dielectric_dependent_pbe0_with_vibrations": 6.352}, "cations": {"Al": {"anions_around": 4.167, "median_bond_angstrom": 1.779}, "Mg": {"anions_around": 4.429, "median_bond_angstrom": 2.013}}, "largest_force_left_ev_angstrom": 0.027, "structure_from_learned_potential": {"lattice_angstrom": [[11.576, 0.0, 0.0], [0.0, 11.576, 0.0], [0.0, 0.0, 11.576]], "sites_fractional": [["O", 0.3186, 0.3318, 0.5735], ["O", 0.2582, 0.6759, 0.7938], ["O", 0.233, 0.1739, 0.2302], ["Mg", 0.9603, 0.9329, 0.2445], ["O", 0.5523, 0.3713, 0.3213], ["Mg", 0.3816, 0.0618, 0.746], ["O", 0.7147, 0.3174, 0.7192], ["O", 0.9088, 0.3324, 0.3034], ["Mg", 0.4993, 0.9685, 0.0047], ["O", 0.2888, 0.2802, 0.9978], ["O", 0.3846, 0.5231, 0.455], ["O", 0.0809, 0.231, 0.518], ["O", 0.3926, 0.8977, 0.7102], ["O", 0.6172, 0.5551, 0.8626], ["Mg", 0.1688, 0.6733, 0.6447], ["O", 0.1568, 0.6131, 0.2926], ["O", 0.6763, 0.1453, 0.2862], ["Mg", 0.0018, 0.5271, 0.0228], ["O", 0.1012, 0.8257, 0.8536], ["Mg", 0.9241, 0.2551, 0.583], ["Mg", 0.6521, 0.1032, 0.601], ["Mg", 0.6395, 0.8105, 0.5018], ["O", 0.4504, 0.8596, 0.4765], ["Mg", 0.3474, 0.8109, 0.852], ["Mg", 0.5935, 0.6921, 0.9668], ["Al", 0.0807, 0.4544, 0.7579], ["Mg", 0.2389, 0.3295, 0.1648], ["Mg", 0.0905, 0.8823, 0.0159], ["Al", 0.6948, 0.3581, 0.5768], ["O", 0.6609, 0.0233, 0.0098], ["O", 0.8149, 0.8066, 0.5125], ["Al", 0.5329, 0.366, 0.1707], ["Al", 0.2231, 0.4114, 0.9586], ["Al", 0.1415, 0.0705, 0.1675], ["O", 0.6184, 0.2368, 0.9139], ["Mg", 0.4534, 0.235, 0.9848], ["O", 0.1206, 0.4128, 0.0678], ["Mg", 0.8625, 0.0308, 0.7377], ["Mg", 0.6682, 0.1584, 0.1149], ["Al", 0.3354, 0.8972, 0.5656], ["O", 0.8066, 0.5869, 0.7041], ["O", 0.4371, 0.594, 0.6606], ["O", 0.966, 0.3627, 0.7204], ["Mg", 0.6168, 0.5918, 0.6945], ["O", 0.2518, 0.7685, 0.5267], ["Al", 0.1548, 0.6894, 0.913], ["Mg", 0.5587, 0.2744, 0.7584], ["O", 0.8281, 0.9923, 0.3253], ["Mg", 0.294, 0.5175, 0.3193], ["Al", 0.6935, 0.1032, 0.8864], ["Al", 0.0521, 0.4989, 0.3035], ["Mg", 0.4148, 0.6829, 0.5166], ["O", 0.3101, 0.539, 0.9672], ["O", 0.8455, 0.4325, 0.9548], ["Mg", 0.5671, 0.8797, 0.7543], ["Mg", 0.9503, 0.7267, 0.4633], ["Mg", 0.0883, 0.2276, 0.3448], ["O", 0.1577, 0.3901, 0.3376], ["Al", 0.3057, 0.3009, 0.7249], ["Al", 0.8435, 0.4538, 0.3755], ["O", 0.9306, 0.9251, 0.0708], ["O", 0.5847, 0.8992, 0.2673], ["O", 0.6809, 0.41, 0.1281], ["O", 0.6418, 0.2414, 0.5024], ["Mg", 0.9232, 0.5132, 0.6049], ["Mg", 0.5763, 0.5241, 0.3937], ["O", 0.3704, 0.445, 0.1914], ["O", 0.0664, 0.5588, 0.8657], ["O", 0.5067, 0.215, 0.1442], ["Mg", 0.8465, 0.3098, 0.8304], ["Mg", 0.6968, 0.5839, 0.1625], ["Al", 0.2998, 0.8591, 0.14], ["Mg", 0.8343, 0.8332, 0.9706], ["O", 0.0247, 0.9927, 0.6845], ["O", 0.4043, 0.0829, 0.9108], ["O", 0.9616, 0.5465, 0.4258], ["Mg", 0.1378, 0.0993, 0.6239], ["Mg", 0.3969, 0.1123, 0.2288], ["O", 0.0206, 0.7981, 0.3294], ["O", 0.2774, 0.0355, 0.555], ["Al", 0.5774, 0.2306, 0.3681], ["O", 0.4312, 0.3855, 0.7518], ["Mg", 0.8064, 0.752, 0.6717], ["O", 0.5109, 0.8257, 0.9071], ["O", 0.0603, 0.6971, 0.0382], ["Mg", 0.238, 0.1356, 0.9265], ["Mg", 0.375, 0.5482, 0.8077], ["O", 0.8295, 0.3936, 0.5189], ["O", 0.5487, 0.6909, 0.3988], ["Mg", 0.1927, 0.7709, 0.358], ["O", 0.1088, 0.0764, 0.017], ["Mg", 0.3828, 0.1656, 0.5229], ["O", 0.4521, 0.1498, 0.3787], ["O", 0.8458, 0.1369, 0.8708], ["Al", 0.4202, 0.5261, 0.0705], ["O", 0.0195, 0.0995, 0.2549], ["O", 0.7324, 0.5386, 0.325], ["Mg", 0.856, 0.1611, 0.2722], ["Mg", 0.8347, 0.9735, 0.4935], ["O", 0.2099, 0.3916, 0.8054], ["O", 0.66, 0.9819, 0.4844], ["O", 0.6342, 0.759, 0.6639], ["O", 0.9515, 0.5324, 0.1901], ["O", 0.3892, 0.9776, 0.1309], ["O", 0.7606, 0.6863, 0.0098], ["O", 0.2652, 0.7986, 0.0035], ["O", 0.1111, 0.5094, 0.6187], ["Mg", 0.7924, 0.576, 0.8734], ["Al", 0.0119, 0.8526, 0.7379], ["O", 0.3428, 0.7825, 0.2672], ["Mg", 0.0299, 0.691, 0.1978], ["Al", 0.4306, 0.456, 0.5875], ["O", 0.834, 0.1992, 0.1082], ["Al", 0.6741, 0.9974, 0.3336], ["O", 0.6659, 0.025, 0.7585], ["O", 0.5302, 0.6222, 0.1073], ["O", 0.161, 0.9178, 0.181], ["Mg", 0.9289, 0.0926, 0.0189], ["O", 0.5879, 0.465, 0.564], ["O", 0.0113, 0.7403, 0.6319], ["Mg", 0.1666, 0.3827, 0.514], ["O", 0.8657, 0.858, 0.7973], ["Mg", 0.8483, 0.3676, 0.1295], ["Al", 0.481, 0.8121, 0.3304], ["O", 0.2415, 0.1662, 0.7537], ["O", 0.8357, 0.112, 0.592], ["Mg", 0.648, 0.4112, 0.9587], ["O", 0.4826, 0.1615, 0.6605], ["O", 0.4919, 0.4024, 0.019]]}, "structure_after_r2scan": {"lattice_angstrom": [[11.417, -0.165, -0.125], [-0.165, 11.422, -0.368], [-0.125, -0.368, 11.8]], "sites_fractional": [["O", 0.3184, 0.3108, 0.5776], ["O", 0.2605, 0.6667, 0.7954], ["O", 0.2408, 0.1779, 0.2207], ["Mg", 0.9654, 0.9371, 0.24], ["O", 0.5608, 0.3595, 0.3195], ["Mg", 0.3907, 0.0611, 0.7441], ["O", 0.7112, 0.3189, 0.7154], ["O", 0.8874, 0.3454, 0.3094], ["Mg", 0.4976, 0.9656, 0.994], ["O", 0.2889, 0.2777, 0.9934], ["O", 0.3293, 0.5031, 0.4874], ["O", 0.0882, 0.227, 0.5124], ["O", 0.3913, 0.8943, 0.7042], ["O", 0.6022, 0.5576, 0.8641], ["Mg", 0.1715, 0.6647, 0.6475], ["O", 0.1647, 0.6104, 0.292], ["O", 0.6682, 0.121, 0.2775], ["Mg", 0.9976, 0.5239, 0.0169], ["O", 0.1072, 0.824, 0.8525], ["Mg", 0.9345, 0.2658, 0.5815], ["Mg", 0.6627, 0.1139, 0.6061], ["Mg", 0.6423, 0.8255, 0.4999], ["O", 0.4586, 0.8332, 0.4791], ["Mg", 0.3404, 0.8157, 0.8456], ["Mg", 0.5863, 0.6983, 0.9724], ["Al", 0.0796, 0.4481, 0.7582], ["Mg", 0.2322, 0.3359, 0.1621], ["Mg", 0.0755, 0.879, 0.0122], ["Al", 0.6976, 0.3631, 0.579], ["O", 0.6703, 0.0139, 0.9953], ["O", 0.82, 0.8167, 0.5167], ["Al", 0.5347, 0.3673, 0.1718], ["Al", 0.2228, 0.4066, 0.9556], ["Al", 0.1395, 0.0779, 0.154], ["O", 0.6178, 0.2362, 0.9104], ["Mg", 0.4532, 0.2344, 0.9819], ["O", 0.1163, 0.4095, 0.0577], ["Mg", 0.876, 0.0369, 0.7392], ["Mg", 0.6683, 0.1465, 0.1141], ["Al", 0.3402, 0.8878, 0.5607], ["O", 0.7978, 0.5966, 0.7115], ["O", 0.4395, 0.5917, 0.667], ["O", 0.9655, 0.3495, 0.7294], ["Mg", 0.615, 0.5953, 0.6976], ["O", 0.248, 0.7591, 0.5279], ["Al", 0.16, 0.6869, 0.9152], ["Mg", 0.5578, 0.2815, 0.7615], ["O", 0.8382, 0.9953, 0.3315], ["Mg", 0.316, 0.5329, 0.3265], ["Al", 0.695, 0.1042, 0.8804], ["Al", 0.0521, 0.4982, 0.3038], ["Mg", 0.4026, 0.666, 0.526], ["O", 0.3126, 0.5371, 0.9706], ["O", 0.8335, 0.4442, 0.9535], ["Mg", 0.5647, 0.8747, 0.7481], ["Mg", 0.9519, 0.7357, 0.4576], ["Mg", 0.1153, 0.2168, 0.3481], ["O", 0.1514, 0.3847, 0.3295], ["Al", 0.2992, 0.2944, 0.7241], ["Al", 0.8395, 0.4681, 0.3901], ["O", 0.9236, 0.9386, 0.0705], ["O", 0.611, 0.8425, 0.304], ["O", 0.679, 0.4345, 0.1403], ["O", 0.6595, 0.2394, 0.4942], ["Mg", 0.9308, 0.5471, 0.6134], ["Mg", 0.5798, 0.5096, 0.4007], ["O", 0.3777, 0.4457, 0.1946], ["O", 0.0635, 0.5572, 0.8655], ["O", 0.5119, 0.2131, 0.1354], ["Mg", 0.8419, 0.3142, 0.8296], ["Mg", 0.6822, 0.6056, 0.189], ["Al", 0.3016, 0.8623, 0.1356], ["Mg", 0.8026, 0.8689, 0.9688], ["O", 0.0315, 0.9823, 0.6769], ["O", 0.4002, 0.0734, 0.9088], ["O", 0.9684, 0.5594, 0.4241], ["Mg", 0.1408, 0.0918, 0.6119], ["Mg", 0.401, 0.1153, 0.221], ["O", 0.0264, 0.8043, 0.326], ["O", 0.2795, 0.0219, 0.5388], ["Al", 0.5838, 0.2197, 0.3664], ["O", 0.4267, 0.3854, 0.7535], ["Mg", 0.8017, 0.7597, 0.6696], ["O", 0.5097, 0.8216, 0.8947], ["O", 0.0636, 0.6996, 0.0385], ["Mg", 0.2325, 0.1307, 0.9159], ["Mg", 0.3938, 0.5534, 0.8196], ["O", 0.8324, 0.4144, 0.5299], ["O", 0.4715, 0.6325, 0.3678], ["Mg", 0.1946, 0.7708, 0.363], ["O", 0.104, 0.0829, 0.0087], ["Mg", 0.3896, 0.1554, 0.521], ["O", 0.451, 0.1456, 0.3752], ["O", 0.8478, 0.1434, 0.8742], ["Al", 0.4209, 0.5276, 0.0762], ["O", 0.0215, 0.1094, 0.2451], ["O", 0.7303, 0.563, 0.3494], ["Mg", 0.8574, 0.1692, 0.2731], ["Mg", 0.8448, 0.9839, 0.4974], ["O", 0.2044, 0.3813, 0.8061], ["O", 0.666, 0.9922, 0.4837], ["O", 0.6304, 0.7577, 0.6482], ["O", 0.955, 0.5306, 0.1869], ["O", 0.4123, 0.9691, 0.1323], ["O", 0.7538, 0.7114, 0.0015], ["O", 0.2733, 0.794, 0.9994], ["O", 0.1052, 0.5011, 0.6237], ["Mg", 0.7871, 0.5912, 0.8772], ["Al", 0.0134, 0.8487, 0.7402], ["O", 0.3325, 0.7964, 0.2653], ["Mg", 0.0424, 0.6868, 0.1952], ["Al", 0.4205, 0.4466, 0.5986], ["O", 0.828, 0.2082, 0.1136], ["Al", 0.6822, 0.9814, 0.3363], ["O", 0.6664, 0.0219, 0.7526], ["O", 0.5255, 0.6385, 0.1129], ["O", 0.1624, 0.9275, 0.1646], ["Mg", 0.9286, 0.1067, 0.0216], ["O", 0.5779, 0.4571, 0.5616], ["O", 0.0054, 0.7257, 0.6348], ["Mg", 0.1849, 0.3955, 0.5066], ["O", 0.8681, 0.8684, 0.7977], ["Mg", 0.8431, 0.3817, 0.1451], ["Al", 0.4712, 0.7813, 0.3296], ["O", 0.2453, 0.1542, 0.7482], ["O", 0.8474, 0.1205, 0.6032], ["Mg", 0.6527, 0.423, 0.9696], ["O", 0.4918, 0.1572, 0.6577], ["O", 0.4951, 0.4035, 0.0231]]}, "run_times": ["r²SCAN and HSE06 on the channel's crystal in our DFT code (8 atoms): 44 s on 16 vCPUs (Intel Xeon).", "melt, quench and vibrations of the glass with PET-MAD, 6 runs (129 atoms): 3,215 to 3,412 s each on 4 vCPUs (AMD EPYC).", "r²SCAN relaxation of the glass in our DFT code, 6 runs (129 atoms): 93 to 545 s each on 16 vCPUs (AMD EPYC, Intel Xeon).", "levels of the glass in our DFT code, once with HSE06 and twice with dielectric-dependent PBE0, 6 runs (129 atoms): 276 to 616 s each on 16 vCPUs (AMD EPYC, Intel Xeon).", "melt and quench of the insulator on the channel with PET-MAD, 10 runs (261 atoms): 634 to 2,648 s each on 16 vCPUs (AMD EPYC, Intel Xeon).", "r²SCAN relaxation of the stack in our DFT code, 10 runs (261 atoms): 239 to 465 s each on 16 vCPUs (AMD EPYC, Intel Xeon)."]}